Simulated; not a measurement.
{"formula": "LiSr2Al(CN2)4", "space_group": "C2/c", "property": "effective masses", "method": {"name": "r²SCAN without spin–orbit coupling or phonons, as the bare bands' conductivity masses, averaged over each edge's carriers at 300 K", "program": "The DFT code and BoltzTraP2 26.3.1", "known_error": "In our tests against HSE06 with spin–orbit coupling, r²SCAN's mean masses were 8% off for the electrons of 12 semiconductors and 13% off for the holes of nine, which were mostly too light."}, "notes": ["A carrier's mass is the harmonic mean over directions.", "The distance to the next band is the least at one k-point, among the states within 0.1 eV of the edge.", "The calculated cell is nearly 2 copies of a smaller one. That folds the bands, so the next band can be the same one, brought from another wavevector.", "The remaining notes are on the crystal's structure and ground state.", "The gap in r²SCAN is typically 20 to 30% too narrow, by our tests."], "structure": {"cell": {"a": 7.242, "b": 19.869, "c": 7.246, "beta": 119.51}, "sites": [["Li", "4e", 0, 0.1315, 0.25], ["Sr", "4e", 0, 0.6262, 0.25], ["Sr", "4e", 0, 0.8745, 0.25], ["Al", "4e", 0, 0.3669, 0.25], ["C", "8f", 0.1253, 0.2511, 0.1241], ["C", "8f", 0.233, 0.4774, 0.4813], ["N", "8f", 0.1203, 0.3136, 0.1287], ["N", "8f", 0.134, 0.1907, 0.1157], ["N", "8f", 0.219, 0.4145, 0.4678], ["N", "8f", 0.2514, 0.4626, -0.0009]], "relaxed_in": "r²SCAN", "starting_structure": "a calculated one from the Materials Cloud three-dimensional crystals database, as copied in the data set Massive Atomic Diversity"}, "values": {"electron_mass_mₑ": 0.87, "electron_masses_by_direction_mₑ": {"along [101]": 0.54, "along [10−1]": 0.88, "along b": 2.0}, "electron_density_of_states_mass_mₑ": 0.94, "effective_density_of_conduction_states_at_300_K_per_cm3": 2.3e+19, "distance_to_the_next_conduction_band_eV": 0.65, "hole_mass_mₑ": 2.3, "hole_masses_by_direction_mₑ": {"along b": 1.4, "at 3° from [10−1]": 2.5, "at 3° from [101]": 5.2}, "hole_density_of_states_mass_mₑ": 3.7, "effective_density_of_valence_states_at_300_K_per_cm3": 1.8e+20, "distance_to_the_next_valence_band_eV": 0.0}, "ground_state": {"method": "r²SCAN", "program": "dft", "energy_above_hull_meV_per_atom": 7, "magnetic_order": "none"}, "run_times": {"this_property": ["r²SCAN single point with band energies, 5 runs (32 atoms, 24 k-points): from 14 s (bands at 48 k-points) to 2.1 min (bands at 320 k-points) on 16 vCPUs, summing to 4.7 min.", "r²SCAN single point with band energies (32 atoms, 24 k-points, bands at 1 k-point): 12 s on 4 vCPUs (AMD EPYC).", "BoltzTraP2, band interpolation and Boltzmann transport (32 atoms, 6 bands, 538 irreducible k-points): 6 s on 4 vCPUs (AMD EPYC).", "Together these used 76 vCPU-minutes."]}}